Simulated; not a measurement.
{"formula": "NaOsO3", "space_group": "Pnma", "property": "vacancy", "of": {"defect": "O vacancy", "site": ["O", "4c", 0.4869, 0.25, 0.5813], "charge": 0}, "method": {"name": "r²SCAN supercell, relaxed in a fixed cell", "program": "dft", "known_error": "In 25 pure metals the vacancy's energy was 0.3 eV from the measured one on average and up to 1.1 eV off, and O's in twelve oxides 0.8 eV and up to 1.9; no alloy or metallic compound was checked, and of magnetic compounds only two oxides, whose O vacancies were 0.3 and 0.9 eV too high."}, "notes": ["It is in an antiferromagnetic supercell of 80 atoms that repeats every 10.6 Å.", "In the compound the chemical potential of O is at most its element's, and wherever it is lower, the vacancy costs less by as much.", "Only the neutral defect was calculated, though in a crystal with a gap a charged one may cost less.", "An element's sites are numbered in the order in which the structure lists them.", "The values leave out spin–orbit coupling.", "The remaining notes are on the crystal's structure and ground state.", "A real form can lie above another if it is made at high pressure or temperature. DFT can also misrank two forms, as r²SCAN puts rutile above anatase, and hcp Co above bcc.", "With spin–orbit coupling a gap in r²SCAN is usually too narrow, so it needn't be nearer the real one than the gap without.", "The magnetic orders were compared without spin–orbit coupling, which is strong on Os, and can change which is lowest.", "r²SCAN can choose the wrong magnetic order, or give one to a crystal that really has none."], "caution": "The crystal's structure or ground state is in some doubt; see the notes after the results.", "structure": {"cell": {"a": 5.376, "b": 7.562, "c": 5.314}, "sites": [["Na", "4c", 0.0387, 0.25, 0.491], ["Os", "4a", 0, 0, 0], ["O", "4c", 0.4869, 0.25, 0.5813], ["O", "8d", 0.2087, 0.5413, 0.7071]], "relaxed_in": "r²SCAN", "starting_structure": "a calculated one from the Materials Project"}, "values": {"formation_energy_with_its_atom_put_in_its_element_eV": 3.88, "the_same_with_no_atom_moved_eV": 4.23, "element_as": "O₂ molecules", "change_of_net_moment_muB": 0.0}, "ground_state": {"method": "r²SCAN", "program": "dft", "energy_above_hull_meV_per_atom": 7, "magnetic_order": "antiferromagnetic"}, "notes_on_the_results": {"notes": ["Of the sites that DFT relaxed, the cheapest is O1.", "Relaxing moves the nearest atoms: 2 Os by 0.04 Å inwards; 1 Na by 0.06 Å inwards.", "The crystal's gap in r²SCAN is 0.59 eV, and the vacancy leaves no level deep in it, and no free electrons or holes. Its filled levels lie in the valence band or near it, so any electrons that it frees lie that low, which doesn't rule out a deep donor.", "A learned potential (PET-OMat) gave DFT its first guesses. It also pushed the atoms around this vacancy to look for other minima, and the lowest that it reached in that way led DFT to the same energy as another starting structure. Also relaxed: O2, 0.02 eV higher (its largest move is O's 0.15 Å).", "The remaining notes are on the crystal's structure and ground state.", "The crystal lies 7 meV per atom above another structure of this formula, one from our own calculations in space group P2_1/m.", "Without a U, the gap in r²SCAN of a compound with moments on an open d shell can be several times too narrow."]}, "run_times": {"this_property": ["The learned potential PET-OMat, relaxations of a supercell with a vacancy (79 atoms, 2 defect positions): 37 s on 16 vCPUs (Intel Xeon).", "r²SCAN relaxation in a fixed cell, 5 runs (16 k-points, spin-polarised): from 88 s (80 atoms, 5 steps) to 2.0 min (79 atoms, 7 steps) on 16 vCPUs (AMD EPYC), summing to 9.2 min.", "r²SCAN single point, 7 runs (spin-polarised): from 7 s (20 atoms, 64 k-points) to 2.6 min (79 atoms, 48 k-points) on 16 vCPUs (AMD EPYC), summing to 8.5 min.", "Together these used 4.9 vCPU-hours.", "Its runs, timed or not, include those on the perfect crystal, but not any shared ones behind its element's energy."]}}